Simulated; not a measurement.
{"material": "amorphous SiO₂/largely crystalline HfO₂ with an oxide layer of 75% La and 25% Tc", "family": "dipole layers between amorphous silica and largely crystalline hafnia", "design": {"dopant": "La", "codopant": "Tc", "share": 25}, "added_cations_1e14_per_cm2": {"La": 5.44, "Tc": 1.81}, "method": "Learned potentials made this structure. NEP89 quenched the two films, and PET-MAD relaxed them, and then, with every mass set to 25 u, melted the middle of the stack at 5000 K, held it at 3200 K for 4.5 ps, cooled it to 1400 K in 9 ps and then to 100 K, and relaxed it. r²SCAN at 500 eV (PAW, Γ point, dipole correction) then relaxed it for up to 12 steps, towards 0.12 eV/Å. Atoms tagged 0 stayed where the potentials put them, and those tagged 2 moved as one body. The undoped stacks' and crystalline oxides' values were calculated beforehand in the DFT code, with the same PAW files. A threshold shift is the vacuum step of a blank, which is the same stack with a layer of HfO₂, less this stack's. In trials with Tc alone, no chain of bonds joined the silica to the hafnia in 8 of 11 cells. The shift of such a cell is that of two separate faces with the oxide between them, and not of a bonded gate stack.", "check_against_measurements": "This method missed its check: for six elements, differences between mean shifts were 0.32 V off, where 0.25 was allowed and predicting no change gives 0.44. That supports a large change's direction, and not its size. The other quantities are unchecked. No measured shift was compared for Tc.", "limits": "There is no silicon channel, gate metal or fixed charge, and the layer was put at the interface by hand. The potentials have no explicit long-range electrostatics. PET-MAD's energies favour large dipoles more than r²SCAN's do, so it probably exaggerates differences between layers. The slab's free faces can set its gap. The melt's height is fixed by an assumed volume for each oxide, which the added thickness mostly repeats.", "note": "This is one small glass. Its step scatters from glass to glass by 0.6 to 1.2 V, depending on the layer, so only the mean of many is a prediction. A state's shares are as the DFT code divides it among the atoms, and another division would give other shares.", "zero_of_the_shifts": "The blank only adds HfO₂ to HfO₂, which should shift nothing, yet its vacuum step lies 0.26 ± 0.05 V from that of the stack with no layer, for an unknown cause. So the zero of these shifts is unsure by about that much, and those from the blank were mostly more negative than the measured ones.", "threshold_shift_of_all_cells_V": {"mean": -0.511, "standard_error": 0.071, "cells": 113, "mean_from_the_stack_with_no_layer": -0.247}, "r2SCAN": {"vacuum_step_hafnia_less_silica_eV": -0.906, "slab_gap_eV": 1.823, "highest_filled_state_shares": {"Si": 0.0, "O": 0.94, "Hf": 0.04, "La": 0.02, "Tc": 0.0}, "lowest_empty_state_shares": {"Si": 0.0, "O": 0.48, "Hf": 0.0, "La": 0.02, "Tc": 0.5}, "threshold_shift_V": 0.054, "largest_force_left_eV_per_angstrom": 0.35, "dopants": {"La": {"effective_coordination_number": 5.11, "oxygen_bond_angstrom": 2.404, "share_of_its_oxygens_on_Si": 0.17, "share_of_its_oxygens_on_Hf": 0.7}, "Tc": {"effective_coordination_number": 4.2, "oxygen_bond_angstrom": 1.763, "share_of_its_oxygens_on_Si": 0.2, "share_of_its_oxygens_on_Hf": 0.3}}, "Si_O_Si_bridges": 45, "oxygens_on_one_Si": 6, "O_O_bonds": 0}, "structure_from_the_learned_potentials": {"cell_angstrom": [10.5, 10.5, 30.0], "elements": "Si O Si O O O O O O Si O O O O Si Si O Si O Si O O O O Si O Si Si O O Si O O Si Si Si O O O Si O Si O O O Si Si Si Si O O O O O O O O O O O Si Si O O Si O O Si O O O O O O O Hf Hf O O Hf O O O Hf O O Hf O Hf O O Hf O Hf O O Hf Hf O O Hf O O Hf O O O O Hf Hf Hf O O O O O Hf O Hf O O O O O O O O Hf Hf O O O Hf Hf Hf O O O O O O Hf Hf O La La O La O O O Tc O O O O La O O Tc La O O O O O La O", "tags": "000101000011010100011110011110011111011001010010000110010001110111100011112121111121212121212111112212112121222211122122222112111221221212221222111111111111111111111111", "positions_angstrom": [[9.522, 5.212, 6.273], [1.116, 10.161, 7.483], [8.882, 2.516, 6.266], [2.575, 1.782, 11.363], [2.77, 6.05, 5.44], [1.598, 3.123, 14.153], [8.828, 3.955, 5.489], [6.67, 3.954, 8.839], [2.35, 8.626, 5.558], [1.227, 9.735, 5.893], [0.126, 5.486, 11.923], [4.247, 3.838, 14.569], [7.623, 1.512, 5.999], [4.235, 8.097, 10.057], [9.323, 7.994, 6.212], [3.383, 4.393, 9.01], [2.025, 3.406, 5.178], [4.542, 7.228, 8.723], [2.175, 1.933, 7.228], [3.283, 0.408, 10.823], [7.506, 0.061, 10.695], [0.79, 1.798, 9.397], [4.887, 0.369, 11.004], [5.944, 7.46, 7.904], [6.15, 8.318, 6.524], [2.811, 9.6, 11.653], [8.876, 7.801, 13.449], [9.829, 8.152, 9.256], [2.9, 0.299, 9.254], [8.635, 5.38, 7.64], [1.447, 2.0, 5.771], [6.358, 2.39, 10.772], [0.944, 8.231, 15.703], [5.95, 7.705, 13.647], [9.648, 4.247, 11.523], [1.449, 2.693, 10.592], [1.71, 0.561, 5.05], [4.27, 3.074, 9.313], [4.685, 7.841, 12.6], [3.375, 7.465, 6.008], [9.518, 6.581, 5.43], [6.344, 0.882, 11.461], [7.717, 8.217, 6.105], [4.297, 5.702, 9.311], [3.365, 7.484, 7.634], [2.111, 4.739, 6.154], [0.637, 6.969, 11.591], [8.258, 4.146, 8.615], [6.875, 0.624, 7.165], [3.033, 4.495, 7.449], [9.944, 7.774, 7.718], [6.579, 1.108, 13.012], [0.205, 3.009, 11.554], [5.924, 9.937, 6.617], [8.842, 2.826, 7.864], [9.982, 9.764, 9.645], [4.935, 7.755, 5.553], [0.576, 4.932, 6.652], [10.242, 9.147, 5.524], [0.368, 7.222, 10.018], [8.337, 9.876, 9.523], [5.811, 2.684, 9.253], [5.98, 1.523, 8.157], [8.205, 8.224, 9.59], [3.517, 8.13, 11.537], [8.974, 4.382, 10.05], [10.125, 7.959, 12.41], [1.67, 0.915, 8.381], [10.326, 1.927, 5.894], [8.086, 10.448, 8.01], [2.095, 4.083, 9.978], [2.24, 7.127, 11.814], [5.661, 4.997, 17.334], [9.696, 1.461, 15.237], [1.464, 4.623, 24.945], [1.463, 10.151, 19.526], [8.469, 6.068, 23.415], [6.722, 1.182, 19.266], [8.7, 3.474, 20.518], [8.467, 10.421, 19.337], [9.929, 9.059, 19.681], [1.319, 3.43, 20.435], [6.712, 2.233, 22.939], [10.254, 2.34, 20.874], [1.457, 2.18, 24.882], [3.189, 0.908, 19.394], [3.213, 3.476, 24.521], [1.654, 2.522, 16.756], [6.714, 3.482, 24.526], [10.285, 1.158, 19.252], [4.967, 9.874, 24.942], [4.949, 5.234, 19.22], [10.211, 7.475, 22.924], [3.096, 2.324, 20.758], [8.504, 0.961, 21.262], [1.516, 6.244, 21.318], [5.031, 10.312, 19.464], [4.626, 5.574, 15.794], [6.717, 10.202, 23.128], [8.47, 9.88, 24.939], [6.873, 2.36, 20.829], [3.217, 4.946, 23.13], [7.007, 9.209, 19.819], [10.338, 1.34, 17.107], [10.213, 10.202, 23.118], [4.91, 6.239, 21.229], [3.212, 2.225, 22.934], [4.822, 8.805, 20.889], [4.967, 0.817, 23.419], [10.217, 8.729, 24.508], [1.465, 0.814, 23.407], [10.206, 2.229, 22.928], [2.955, 4.498, 16.453], [1.445, 0.977, 21.291], [8.625, 0.213, 17.369], [8.465, 2.187, 24.891], [4.967, 6.065, 23.418], [3.224, 6.311, 19.083], [3.218, 8.728, 24.512], [6.727, 7.481, 22.933], [3.22, 7.474, 22.929], [3.219, 10.198, 23.121], [4.961, 4.626, 24.95], [1.226, 10.366, 17.486], [1.501, 8.706, 20.956], [1.466, 7.432, 24.877], [4.995, 1.348, 21.237], [10.359, 7.338, 20.75], [6.558, 7.56, 20.826], [8.476, 7.437, 24.89], [6.716, 4.953, 23.136], [6.568, 6.56, 19.154], [8.465, 0.821, 23.413], [1.466, 6.06, 23.411], [3.16, 7.576, 20.678], [4.96, 2.183, 24.895], [8.439, 6.634, 21.241], [4.972, 7.433, 24.888], [8.466, 4.631, 24.946], [10.216, 4.947, 23.125], [3.689, 3.668, 19.458], [6.722, 8.73, 24.518], [10.212, 3.477, 24.517], [1.468, 9.874, 24.932], [7.424, 0.261, 15.286], [8.273, 4.96, 18.754], [8.988, 8.868, 14.662], [1.561, 4.734, 18.472], [9.668, 3.309, 17.443], [5.973, 8.924, 14.683], [3.555, 1.409, 15.312], [2.756, 2.935, 15.382], [9.233, 6.441, 14.378], [8.554, 4.047, 12.671], [6.317, 4.016, 20.021], [7.322, 2.977, 15.024], [3.367, 9.353, 16.578], [9.018, 7.748, 17.175], [5.854, 6.159, 14.232], [10.023, 7.339, 15.891], [9.473, 3.702, 14.992], [3.713, 7.214, 16.084], [7.404, 7.707, 12.798], [10.265, 6.08, 19.188], [3.102, 8.966, 18.992], [0.114, 5.745, 16.343], [6.293, 3.587, 13.274], [5.236, 10.101, 17.541]]}, "structure_after_r2SCAN": {"cell_angstrom": [10.5, 10.5, 30.0], "elements": "Si O Si O O O O O O Si O O O O Si Si O Si O Si O O O O Si O Si Si O O Si O O Si Si Si O O O Si O Si O O O Si Si Si Si O O O O O O O O O O O Si Si O O Si O O Si O O O O O O O Hf Hf O O Hf O O O Hf O O Hf O Hf O O Hf O Hf O O Hf Hf O O Hf O O Hf O O O O Hf Hf Hf O O O O O Hf O Hf O O O O O O O O Hf Hf O O O Hf Hf Hf O O O O O O Hf Hf O La La O La O O O Tc O O O O La O O Tc La O O O O O La O", "tags": "000101000011010100011110011110011111011001010010000110010001110111100011112121111121212121212111112212112121222211122122222112111221221212221222111111111111111111111111", "positions_angstrom": [[9.522, 5.212, 6.273], [1.116, 10.161, 7.483], [8.882, 2.516, 6.266], [2.593, 1.803, 11.345], [2.77, 6.05, 5.44], [1.803, 3.12, 14.203], [8.828, 3.955, 5.489], [6.67, 3.954, 8.839], [2.35, 8.626, 5.558], [1.227, 9.735, 5.893], [0.117, 5.552, 11.885], [4.423, 4.037, 14.48], [7.623, 1.512, 5.999], [4.225, 8.101, 10.049], [9.323, 7.994, 6.212], [3.393, 4.398, 9.006], [2.025, 3.406, 5.178], [4.542, 7.228, 8.723], [2.175, 1.933, 7.228], [3.287, 0.424, 10.809], [7.508, 0.067, 10.667], [0.803, 1.814, 9.396], [4.889, 0.354, 10.984], [5.944, 7.46, 7.904], [6.15, 8.318, 6.524], [2.783, 9.627, 11.632], [8.905, 7.896, 13.374], [9.868, 8.18, 9.251], [2.91, 0.306, 9.239], [8.635, 5.38, 7.64], [1.447, 2.0, 5.771], [6.353, 2.378, 10.77], [0.693, 7.993, 16.134], [5.991, 7.868, 13.624], [9.671, 4.28, 11.514], [1.466, 2.716, 10.585], [1.71, 0.561, 5.05], [4.272, 3.074, 9.295], [4.709, 7.988, 12.596], [3.375, 7.465, 6.008], [9.518, 6.581, 5.43], [6.344, 0.864, 11.453], [7.717, 8.217, 6.105], [4.312, 5.702, 9.306], [3.365, 7.484, 7.634], [2.111, 4.739, 6.154], [0.668, 7.025, 11.572], [8.258, 4.146, 8.615], [6.875, 0.624, 7.165], [3.033, 4.495, 7.449], [9.944, 7.774, 7.718], [6.594, 1.072, 12.997], [0.246, 3.056, 11.566], [5.924, 9.937, 6.617], [8.842, 2.826, 7.864], [9.996, 9.795, 9.629], [4.935, 7.755, 5.553], [0.576, 4.932, 6.652], [10.242, 9.147, 5.524], [0.448, 7.278, 9.99], [8.35, 9.874, 9.518], [5.812, 2.683, 9.255], [5.98, 1.523, 8.157], [8.246, 8.223, 9.603], [3.525, 8.175, 11.536], [8.991, 4.38, 10.041], [10.158, 8.061, 12.344], [1.67, 0.915, 8.381], [10.326, 1.927, 5.894], [8.086, 10.448, 8.01], [2.108, 4.106, 9.973], [2.27, 7.151, 11.84], [5.876, 5.14, 17.186], [10.184, 1.467, 15.176], [2.09, 4.583, 24.881], [2.104, 10.154, 19.404], [9.096, 6.028, 23.351], [7.35, 1.145, 19.209], [9.31, 3.412, 20.525], [9.064, 10.352, 19.289], [10.516, 9.001, 19.605], [1.904, 3.36, 20.438], [7.339, 2.192, 22.875], [10.852, 2.24, 20.819], [2.084, 2.139, 24.818], [3.789, 0.965, 19.273], [3.839, 3.435, 24.457], [2.233, 2.432, 16.797], [7.34, 3.442, 24.461], [10.895, 1.093, 19.174], [5.594, 9.833, 24.877], [5.576, 5.238, 19.156], [10.837, 7.435, 22.86], [3.699, 2.287, 20.718], [9.109, 0.887, 21.197], [2.154, 6.218, 21.217], [5.628, 10.302, 19.389], [4.739, 5.74, 15.739], [7.344, 10.162, 23.064], [9.096, 9.84, 24.875], [7.489, 2.326, 20.752], [3.844, 4.906, 23.065], [7.563, 9.148, 19.667], [10.838, 1.29, 17.008], [10.84, 10.161, 23.054], [5.56, 6.222, 21.167], [3.838, 2.185, 22.87], [5.462, 8.813, 20.862], [5.594, 0.776, 23.355], [10.844, 8.688, 24.443], [2.091, 0.773, 23.343], [10.832, 2.189, 22.864], [3.076, 4.637, 16.347], [2.072, 0.914, 21.219], [9.15, 0.196, 17.329], [9.092, 2.147, 24.827], [5.594, 6.024, 23.354], [3.882, 6.376, 19.034], [3.845, 8.687, 24.448], [7.354, 7.44, 22.869], [3.847, 7.433, 22.865], [3.846, 10.158, 23.057], [5.588, 4.585, 24.885], [1.82, 10.343, 17.377], [2.137, 8.695, 20.82], [2.093, 7.392, 24.813], [5.602, 1.282, 21.146], [10.978, 7.336, 20.691], [7.195, 7.529, 20.758], [9.103, 7.396, 24.826], [7.343, 4.912, 23.072], [7.206, 6.493, 19.098], [9.091, 0.78, 23.349], [2.093, 6.019, 23.347], [3.812, 7.598, 20.636], [5.586, 2.142, 24.831], [9.064, 6.612, 21.179], [5.599, 7.392, 24.824], [9.093, 4.59, 24.882], [10.842, 4.906, 23.061], [4.27, 3.736, 19.535], [7.349, 8.69, 24.453], [10.839, 3.436, 24.453], [2.094, 9.833, 24.868], [7.502, 0.327, 15.57], [8.932, 4.909, 18.733], [9.024, 8.894, 14.672], [2.22, 4.809, 18.652], [10.194, 3.202, 17.366], [5.957, 9.053, 14.71], [3.998, 1.55, 15.066], [3.061, 2.992, 15.337], [9.192, 6.536, 14.255], [8.603, 4.057, 12.676], [6.934, 3.895, 19.771], [7.549, 2.746, 15.077], [3.914, 9.505, 16.42], [8.579, 8.049, 17.142], [5.961, 6.337, 14.196], [9.626, 7.414, 15.98], [9.698, 3.612, 14.954], [3.794, 7.364, 15.999], [7.423, 7.97, 12.745], [10.885, 6.119, 19.115], [3.832, 9.044, 18.91], [-0.768, 5.722, 16.478], [6.434, 3.442, 13.352], [5.879, 10.278, 17.373]]}, "run_times": ["melt and quench of 2 cells with the learned potential PET-MAD, 64 runs (168 atoms): 2,134 to 11,784 s each on 4 vCPUs (AMD EPYC, Intel Xeon).", "r²SCAN relaxation, 128 runs (168 atoms): 155 to 1,141 s each on 16 vCPUs (AMD EPYC, Intel Xeon).", "HSE06 single point, 4 runs (168 atoms): 984 to 2,833 s each on 16 vCPUs (AMD EPYC, Intel Xeon)."]}